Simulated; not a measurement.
{"material": "amorphous SiO₂/largely crystalline HfO₂ with an oxide layer of 50% Mg and 50% W, at 3.6×10¹⁴ cations/cm²", "family": "thinner and thicker dipole layers between amorphous silica and largely crystalline hafnia", "design": {"dopant": "Mg", "codopant": "W", "share": 50, "cations": 4}, "added_cations_1e14_per_cm2": {"Mg": 1.81, "W": 1.81}, "method": "Learned potentials made this structure. NEP89 quenched the two films, and PET-MAD relaxed them, and then, with every mass set to 25 u, melted the middle of the stack at 5000 K, held it at 3200 K for 4.5 ps, cooled it to 1400 K in 9 ps and then to 100 K, and relaxed it. r²SCAN at 500 eV (PAW, Γ point, dipole correction) then relaxed it for up to 12 steps, towards 0.12 eV/Å. Atoms tagged 0 stayed where the potentials put them, and those tagged 2 moved as one body. The undoped stacks' and crystalline oxides' values were calculated beforehand in the DFT code, with the same PAW files. A threshold shift is the vacuum step of a blank, which is the same stack with a layer of HfO₂, less this stack's. The blank's layer has as many cations as this one. What HSE06 adds to the blank is taken from a blank with eight. No cell was tested for whether bonds still join the silica to the hafnia.", "check_against_measurements": "At this dose the method failed its check. With La, Al and Y, mean shifts from the blank were 0.165 V off, where predicting no shift gives 0.166, though the three came out in the measured order. From the stack with no layer, which wasn't the check's zero, they were 0.05 V off. The measured values were interpolated or scaled from other doses, and the other elements and quantities are unchecked at this one. Measured with Mg alone, in other stacks: −0.2 V (Ritzenthaler et al., ICICDT 2015) and −0.5 V (Sato et al., VLSI Symposium 2008), both at unknown doses. No measured shift was compared for W.", "limits": "There is no silicon channel, gate metal or fixed charge, and the layer was put at the interface by hand. The potentials have no explicit long-range electrostatics. PET-MAD's energies favour large dipoles more than r²SCAN's do, so it probably exaggerates differences between layers. The slab's free faces can set its gap. The melt's height is fixed by an assumed volume for each oxide, which the added thickness mostly repeats.", "note": "This is one small glass. Its step scatters from glass to glass by 0.6 to 1.2 V, depending on the layer, so only the mean of many is a prediction. A state's shares are as the DFT code divides it among the atoms, and another division would give other shares.", "zero_of_the_shifts": "The blank only adds HfO₂ to HfO₂, which should shift nothing, yet its vacuum step lies 0.21 ± 0.05 V from that of the stack with no layer, for an unknown cause. So the zero of these shifts is unsure by about that much, and those from the blank were mostly more negative than the measured ones.", "threshold_shift_of_all_cells_V": {"mean": -0.209, "standard_error": 0.069, "cells": 128, "mean_from_the_stack_with_no_layer": 0.004}, "r2SCAN": {"vacuum_step_hafnia_less_silica_eV": -0.277, "slab_gap_eV": 3.056, "highest_filled_state_shares": {"O": 0.95, "Si": 0.0, "Hf": 0.05, "W": 0.0, "Mg": 0.0}, "lowest_empty_state_shares": {"O": 0.37, "Si": 0.02, "Hf": 0.05, "W": 0.56, "Mg": 0.01}, "threshold_shift_V": -1.098, "largest_force_left_eV_per_angstrom": 0.066, "dopants": {"Mg": {"effective_coordination_number": 3.92, "oxygen_bond_angstrom": 2.009, "share_of_its_oxygens_on_Si": 0.57, "share_of_its_oxygens_on_Hf": 0.43}, "W": {"effective_coordination_number": 4.39, "oxygen_bond_angstrom": 1.836, "share_of_its_oxygens_on_Si": 0.2, "share_of_its_oxygens_on_Hf": 0.5}}, "Si_O_Si_bridges": 44, "oxygens_on_one_Si": 8, "O_O_bonds": 0}, "structure_from_the_learned_potentials": {"cell_angstrom": [10.5, 10.5, 28.0], "elements": "O O O O Si O O Si O O O Si O O Si O O Si O O O O O O O O O O Si O Si O Si O O Si O Si O O O O Si O Si O O Si O O Si Si Si O O Si O O O O O Si Si O Si Si O Si Si Si O O O O O O O O O O Hf Hf Hf Hf Hf O Hf O O Hf Hf O O O O O O O O Hf O O O Hf Hf O Hf O O Hf Hf O Hf O O Hf O O O O O O Hf O O Hf Hf Hf O O Hf Hf Hf O Hf O O O O O O O O O O O O O W O Mg O O W O Mg", "tags": "010000101011000010001100101101100111011101101010101010001111111000110110212121212221211122121222221122121221111222212111122112112111222211111221111111111111", "positions_angstrom": [[1.927, 1.31, 7.677], [0.452, 9.186, 12.417], [3.949, 4.829, 5.906], [0.362, 1.265, 5.556], [1.901, 1.433, 6.044], [4.692, 8.739, 5.422], [6.404, 6.408, 12.297], [2.369, 4.428, 6.036], [1.986, 3.582, 12.249], [0.579, 6.617, 7.48], [9.748, 8.29, 15.172], [4.899, 6.824, 12.651], [9.398, 4.539, 7.257], [5.057, 4.369, 8.107], [8.849, 8.543, 6.102], [2.846, 0.21, 5.53], [4.026, 4.401, 17.513], [0.757, 1.27, 8.794], [10.086, 7.746, 5.381], [2.122, 8.178, 5.901], [1.537, 0.887, 12.111], [8.72, 5.831, 11.392], [7.41, 8.107, 5.469], [7.438, 3.297, 8.482], [5.621, 2.64, 10.067], [5.612, 6.641, 6.716], [4.671, 8.033, 9.645], [2.58, 9.088, 10.941], [5.364, 5.053, 6.676], [0.835, 5.647, 14.084], [4.963, 7.097, 15.59], [6.166, 9.104, 7.54], [8.04, 3.655, 7.005], [4.868, 2.729, 15.891], [10.41, 5.078, 9.528], [8.618, 8.369, 9.337], [9.86, 1.13, 7.989], [2.104, 2.254, 11.315], [3.612, 1.7, 11.077], [1.214, 2.387, 9.936], [2.357, 2.89, 5.483], [8.236, 9.795, 10.125], [7.234, 6.21, 10.917], [6.804, 4.389, 6.195], [0.829, 4.684, 12.781], [1.598, 4.3, 7.492], [7.641, 9.505, 12.82], [5.981, 8.136, 6.232], [6.191, 0.628, 11.608], [1.528, 5.65, 5.281], [5.084, 1.245, 10.571], [9.491, 1.085, 6.402], [6.123, 3.85, 9.204], [8.904, 10.156, 5.95], [3.611, 9.394, 7.728], [0.962, 7.053, 5.963], [4.462, 6.528, 14.139], [9.961, 7.693, 10.029], [7.383, 7.402, 9.816], [0.722, 10.42, 9.772], [6.448, 5.041, 10.195], [7.773, 0.052, 11.571], [3.812, 8.093, 11.008], [8.875, 8.168, 7.676], [4.966, 9.235, 8.619], [0.256, 5.11, 7.995], [3.71, 6.534, 11.545], [10.114, 6.193, 10.656], [3.306, 9.262, 6.129], [1.208, 9.94, 11.244], [5.049, 0.133, 9.412], [8.444, 2.309, 6.182], [2.539, 6.45, 22.656], [0.626, 8.076, 17.369], [2.535, 1.201, 22.659], [4.328, 9.982, 17.072], [6.036, 8.891, 22.715], [8.006, 4.871, 17.099], [4.284, 1.241, 20.705], [6.345, 10.426, 19.051], [9.537, 5.079, 21.185], [4.287, 2.494, 22.289], [0.788, 7.743, 22.287], [5.954, 4.036, 17.021], [7.786, 7.744, 22.287], [9.58, 2.523, 18.365], [0.972, 6.552, 18.682], [5.821, 7.666, 18.451], [7.786, 1.243, 20.704], [0.787, 2.493, 22.288], [0.825, 1.299, 18.55], [2.537, 8.891, 22.719], [3.661, 7.23, 16.595], [0.788, 3.965, 20.899], [0.783, 1.242, 20.703], [2.537, 3.642, 22.717], [9.536, 6.448, 22.657], [7.784, 6.493, 20.702], [2.685, 7.794, 18.82], [2.137, 0.086, 14.17], [6.035, 6.45, 22.657], [9.537, 3.639, 22.71], [2.436, 5.307, 19.112], [2.539, 10.329, 21.19], [9.558, 9.438, 16.956], [6.036, 1.201, 22.659], [6.037, 5.08, 21.186], [1.663, 2.893, 17.542], [10.031, 3.656, 12.834], [0.862, 7.144, 15.397], [2.556, 9.266, 17.423], [7.786, 9.216, 20.899], [6.037, 10.33, 21.189], [9.537, 8.888, 22.71], [6.037, 3.641, 22.714], [7.849, 1.229, 18.615], [4.285, 6.491, 20.7], [6.688, 2.635, 18.109], [0.634, 5.626, 16.824], [2.327, 0.031, 19.018], [5.999, 5.199, 18.983], [4.286, 3.964, 20.9], [4.286, 7.742, 22.287], [10.02, 0.631, 14.341], [7.841, 0.066, 16.847], [7.787, 2.494, 22.288], [6.143, 9.331, 17.394], [7.641, 6.388, 18.515], [4.287, 9.214, 20.9], [0.808, 0.093, 16.928], [9.827, 4.075, 17.126], [4.182, 6.316, 18.496], [9.538, 10.329, 21.187], [0.791, 9.216, 20.9], [2.537, 5.079, 21.187], [7.786, 3.966, 20.898], [9.622, 10.456, 18.946], [9.766, 3.1, 15.392], [2.414, 1.673, 15.295], [5.804, 8.484, 15.349], [0.797, 5.89, 11.674], [9.537, 1.197, 22.66], [0.786, 6.49, 20.702], [8.269, 8.077, 17.695], [4.861, 8.456, 12.257], [9.592, 5.555, 19.0], [3.909, 10.483, 13.706], [2.699, 4.374, 15.152], [9.247, 2.21, 13.801], [7.573, 2.292, 14.136], [9.424, 9.37, 13.573], [5.877, 5.981, 16.299], [8.831, 1.209, 12.01], [3.089, 3.139, 16.238], [2.018, 8.834, 15.206], [5.686, 9.708, 13.596]]}, "structure_after_r2SCAN": {"cell_angstrom": [10.5, 10.5, 28.0], "elements": "O O O O Si O O Si O O O Si O O Si O O Si O O O O O O O O O O Si O Si O Si O O Si O Si O O O O Si O Si O O Si O O Si Si Si O O Si O O O O O Si Si O Si Si O Si Si Si O O O O O O O O O O Hf Hf Hf Hf Hf O Hf O O Hf Hf O O O O O O O O Hf O O O Hf Hf O Hf O O Hf Hf O Hf O O Hf O O O O O O Hf O O Hf Hf Hf O O Hf Hf Hf O Hf O O O O O O O O O O O O O W O Mg O O W O Mg", "tags": "010000101011000010001100101101100111011101101010101010001111111000110110212121212221211122121222221122121221111222212111122112112111222211111221111111111111", "positions_angstrom": [[1.927, 1.31, 7.677], [0.519, 9.062, 12.375], [3.949, 4.829, 5.906], [0.362, 1.265, 5.556], [1.901, 1.433, 6.044], [4.692, 8.739, 5.422], [6.409, 6.324, 12.282], [2.369, 4.428, 6.036], [2.058, 3.467, 12.223], [0.579, 6.617, 7.48], [9.899, 8.013, 15.08], [4.868, 6.662, 12.552], [9.398, 4.539, 7.257], [5.057, 4.369, 8.107], [8.849, 8.543, 6.102], [2.846, 0.21, 5.53], [4.207, 3.992, 17.415], [0.757, 1.27, 8.794], [10.086, 7.746, 5.381], [2.122, 8.178, 5.901], [1.551, 0.77, 12.074], [8.746, 5.795, 11.427], [7.41, 8.107, 5.469], [7.438, 3.297, 8.482], [5.585, 2.614, 10.047], [5.612, 6.641, 6.716], [4.709, 7.99, 9.591], [2.586, 8.983, 10.836], [5.364, 5.053, 6.676], [0.894, 5.378, 14.04], [5.056, 6.692, 15.441], [6.166, 9.104, 7.54], [8.04, 3.655, 7.005], [4.954, 2.377, 15.714], [10.389, 5.036, 9.517], [8.642, 8.309, 9.335], [9.86, 1.13, 7.989], [2.14, 2.135, 11.312], [3.642, 1.583, 11.095], [1.24, 2.344, 9.944], [2.357, 2.89, 5.483], [8.246, 9.722, 10.102], [7.264, 6.15, 10.92], [6.804, 4.389, 6.195], [0.847, 4.497, 12.708], [1.598, 4.3, 7.492], [7.652, 9.377, 12.778], [5.981, 8.136, 6.232], [6.246, 0.588, 11.58], [1.528, 5.65, 5.281], [5.12, 1.204, 10.581], [9.491, 1.085, 6.402], [6.113, 3.822, 9.202], [8.904, 10.156, 5.95], [3.611, 9.394, 7.728], [0.962, 7.053, 5.963], [4.387, 6.271, 13.999], [9.989, 7.632, 10.029], [7.424, 7.321, 9.8], [0.738, 10.379, 9.728], [6.472, 4.987, 10.202], [7.789, -0.046, 11.558], [3.82, 7.992, 10.934], [8.875, 8.168, 7.676], [4.966, 9.235, 8.619], [0.256, 5.11, 7.995], [3.72, 6.411, 11.395], [10.134, 6.132, 10.67], [3.306, 9.262, 6.129], [1.234, 9.853, 11.187], [5.08, 0.116, 9.404], [8.444, 2.309, 6.182], [2.706, 5.987, 22.543], [0.791, 7.714, 17.311], [2.702, 0.738, 22.546], [4.511, 9.571, 16.98], [6.204, 8.427, 22.601], [8.161, 4.476, 16.982], [4.451, 0.778, 20.591], [6.516, 9.969, 18.94], [9.705, 4.616, 21.071], [4.455, 2.031, 22.175], [0.956, 7.28, 22.173], [6.116, 3.625, 16.837], [7.953, 7.28, 22.173], [9.726, 2.082, 18.233], [1.158, 6.153, 18.59], [6.008, 7.194, 18.29], [7.954, 0.78, 20.59], [0.955, 2.03, 22.174], [0.992, 0.9, 18.436], [2.705, 8.428, 22.605], [3.812, 6.815, 16.515], [0.956, 3.501, 20.785], [0.95, 0.779, 20.589], [2.705, 3.179, 22.603], [9.703, 5.984, 22.543], [7.952, 6.03, 20.588], [2.863, 7.376, 18.731], [2.097, -0.223, 14.142], [6.203, 5.987, 22.543], [9.705, 3.176, 22.596], [2.594, 4.88, 18.999], [2.707, 9.866, 21.076], [9.712, 9.049, 16.917], [6.204, 0.738, 22.546], [6.204, 4.616, 21.072], [1.803, 2.528, 17.477], [10.064, 3.464, 12.716], [0.987, 6.835, 15.35], [2.743, 8.857, 17.335], [7.954, 8.753, 20.785], [6.204, 9.867, 21.076], [9.705, 8.424, 22.596], [6.205, 3.178, 22.6], [7.99, 0.815, 18.503], [4.452, 6.028, 20.586], [6.845, 2.195, 17.914], [0.774, 5.273, 16.746], [2.487, -0.384, 18.903], [6.174, 4.757, 18.841], [4.454, 3.501, 20.786], [4.454, 7.278, 22.173], [10.106, 0.404, 14.25], [7.985, -0.36, 16.738], [7.955, 2.031, 22.174], [6.317, 8.889, 17.284], [7.818, 5.948, 18.424], [4.454, 8.751, 20.786], [0.974, -0.272, 16.788], [9.997, 3.706, 17.08], [4.347, 5.877, 18.402], [9.706, 9.866, 21.074], [0.958, 8.752, 20.787], [2.705, 4.616, 21.073], [7.954, 3.503, 20.784], [9.786, 10.028, 18.837], [9.992, 2.86, 15.279], [2.456, 1.416, 15.172], [5.898, 8.087, 15.221], [0.822, 5.765, 11.658], [9.705, 0.734, 22.546], [0.954, 6.027, 20.589], [8.455, 7.632, 17.6], [4.843, 8.304, 12.207], [9.772, 5.083, 18.901], [3.864, 10.208, 13.64], [2.806, 4.104, 15.092], [9.343, 2.0, 13.747], [7.693, 2.09, 14.198], [9.448, 9.135, 13.53], [5.99, 5.512, 15.992], [8.875, 1.083, 11.969], [3.196, 2.821, 16.124], [2.171, 8.48, 15.138], [5.676, 9.468, 13.625]]}, "run_times": ["melt and quench of 2 cells with the learned potential PET-MAD, 64 runs (156 atoms): 2,168 to 6,032 s each on 4 vCPUs (AMD EPYC, Intel Xeon).", "r²SCAN relaxation, 128 runs (156 atoms): 76 to 901 s each on 16 vCPUs (AMD EPYC, Intel Xeon).", "HSE06 single point, 4 runs (156 atoms): 387 to 695 s each on 16 vCPUs (AMD EPYC)."]}